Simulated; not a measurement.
{"formula": "SrFe4As12", "space_group": "Im-3", "property": "relaxed structure and formation energy", "method": {"name": "r²SCAN", "program": "dft", "known_error": "On magnetic metals in our tests, it missed measured formation enthalpies by 0.08 eV per atom and volumes by 2% on average. Its competing phases and elements may have used any of our builds. Put on one zero, their energies agreed within 0.13 meV per atom in nine of ten, but about one magnetic run in fifty ended in another state."}, "notes": ["A learned potential took the relaxation's first steps, and DFT finished it. No distortion of lower symmetry was looked for, except any that an order of spins or orbitals brings, so the crystal may be unstable against one.", "The hull is built from a list of measured and predicted phases of these elements, in the same method. Most of those were relaxed by a learned potential and then loosely by DFT, which in a few left the potential's cell as it was.", "In our tests the cohesive energies of 22 transition metals missed by 0.4 eV per atom on average, and a compound carries its elements' errors in proportion.", "The states at the Fermi level are averaged over about 0.1 eV.", "Our list of phases has no other structure of this formula, so none was compared.", "r²SCAN puts the magnetic metals Cr, Fe and Co too low in energy beside many of their compounds, so one that has been made can seem unstable, most of all where that element is among its competing phases. In our tests, the formation energies of CoSb, Co₂P, Zr₂Co, HfCo₂, FeGe, FeSi and Cr₃Si lay about 0.1 to 0.2 eV per atom above measured ones, but those of Pt's alloys with Cr or Fe (CrPt₃, FePt, FePt₃ and Fe₃Pt) lay about as far below.", "r²SCAN can give a metal moments that are too large, or that the real one lacks, and can choose the wrong order."], "caution": "Some of these results are doubtful; see the notes after them.", "structure": {"cell": {"a": 8.343}, "sites": [["Sr", "2a", 0, 0, 0], ["Fe", "8c", 0.25, 0.25, 0.25], ["As", "24g", 0, 0.1537, 0.3462]], "relaxed_in": "r²SCAN", "before_relaxation": {"source": "a calculated one from the Alexandria database", "space_group": "Im-3", "cell": {"a": 8.387}, "sites": [["Sr", "2a", 0, 0, 0], ["Fe", "8c", 0.25, 0.25, 0.25], ["As", "24g", 0, 0.1561, 0.345]]}}, "values": {"formation_energy_eV_per_atom": -0.26, "energy_above_hull_meV_per_atom": 7, "cohesive_energy_eV_per_atom": 3.49, "band_gap_eV": 0.0, "states_at_fermi_level_per_eV_per_atom": 0.1, "unenhanced_sommerfeld_coefficient_mJ_per_K2_per_mol_of_atoms": 0.23, "density_g_per_cm3": 6.92, "volume_Å3_per_atom": 17.08, "magnetic_order": "antiferromagnetic", "kind_of_order_is_decided_in_this_method": false, "net_moment_μB_per_formula_unit": 0.0, "dimensions_of_bonding": 3, "is_polar": false, "nearest_neighbours_Å": {"Fe–As": 2.38, "Sr–As": 3.16}, "neighbours": {"Sr": "12 As at 3.16 Å [distorted SrAs₁₂ icosahedron]", "Fe": "6 As at 2.38 Å [FeAs₆ octahedron, angles 83 to 97°]", "As": "2 Fe at 2.38 Å, 2 As at 2.57 Å and 1 Sr at 3.16 Å"}, "shortest_distances_of_other_pairs_Å": {"Sr–Fe": 3.61}, "lowest_mixture_of_other_formulas": [{"formula": "FeAs2", "space_group": "Pnnm", "share_of_atoms": 0.706, "formation_energy_eV_per_atom": -0.134, "structure_is_from": "the Materials Project"}, {"formula": "SrAs3", "space_group": "C2/m", "share_of_atoms": 0.235, "formation_energy_eV_per_atom": -0.731, "structure_is_from": "the Materials Project"}, {"formula": "As", "share_of_atoms": 0.059}], "energy_above_that_mixture_meV_per_atom": 7}, "measured": ["Measured: Sommerfeld coefficient 3.41 mJ/(K²·mol of atoms) (filled skutterudite).", "Measured: band gap 0 eV (filled skutterudite, a metal, no gap)."], "notes_on_the_results": {"notes": ["Through its 12 As, Sr shares faces with 8 Fe. Through its 6 As, Fe shares faces with 2 Sr, and corners with 6 Fe (Fe–As–Fe 123°).", "The formation energy is relative to fcc Sr (ferromagnetic in r²SCAN, unlike the real metal; the moments lower that metal by about 8 meV per Sr atom), ferromagnetic bcc Fe and black As (not its usual form).", "The relaxed crystal is itself among the listed phases, one built by analogy with a form of SrFe₄Sb₁₂.", "The magnetic order is undecided, since a last start reached a state below the one that is given, and no other orders were tried there.", "Relaxed from the opposed order's symmetrised structure and larger moments, the crystal reaches a state with parallel spins that lies 3.3 meV per magnetic atom below the state that is given. So it would distort, and the values are the undistorted crystal's.", "In its magnetic order, a distortion strains the crystal by up to 0.3% and shifts atoms by up to 0.04 Å, which is averaged out in the structure that is given."]}, "run_times": {"relaxation_and_ground_state": ["The learned potential PET-OMat, first guess at the structure, which DFT may not use (17 atoms): 8 s on 4 vCPUs (Intel Xeon).", "r²SCAN single point, 3 runs (17 atoms): from 11 s (6×6×6 k-mesh, light settings) to 60 s (32 k-points, spin-polarised) on 4 vCPUs (AMD EPYC), summing to 84 s.", "r²SCAN single point, 17 runs (spin-polarised): from 8 s (17 atoms, 256 k-points, light settings) to 2.0 min (34 atoms, 144 k-points) on 16 vCPUs, summing to 11 min.", "r²SCAN relaxation, 5 runs (spin-polarised): from 13 s (17 atoms, 5×5×5 k-mesh, 5 steps) to 2.4 min (34 atoms, 75 k-points, 7 steps) on 16 vCPUs (AMD EPYC), summing to 4.4 min.", "r²SCAN single point with band energies (34 atoms, 144 k-points, bands at 125 k-points, spin-polarised): 3.7 min on 16 vCPUs (AMD EPYC).", "Together these used 5.3 vCPU-hours."]}}